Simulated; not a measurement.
{"formula": "NiSc2TiO6", "space_group": "R3", "property": "piezoelectric response", "method": {"name": "r²SCAN+U (U = 2.4 eV on Ni and 1.4 eV on Ti), from the Berry phases and stresses of strained cells, the Born charges and the vibrations at Γ, at 0 K, with those charges from Berry phases, and with the electronic permittivity in HSE06, in its magnetic order", "program": "dft", "known_error": "In our tests of r²SCAN on three crystals like wurtzite, d₃₃ was 2 to 20% from the measured one, and a soft crystal's coefficients, or those whose electrons' and atoms' parts largely cancel, can be much further off; none of those tests was on a magnet."}, "notes": ["Perturbation theory here doesn't take r²SCAN with spin, so the electronic permittivity, on which k² and g rest in part, is HSE06's. In our tests HSE06's electronic permittivity was 5% below the measured one in MnO, and 7 to 25% below PBEsol+U's in four oxides.", "The coefficients are the independent ones of one domain, in Voigt's notation, with x along a and y in the plane of a and b. e is for a held strain, and d for a free crystal. Both change sign in the inverted crystal.", "The remaining notes are on the crystal's structure and ground state.", "In our tests on oxides of divalent Mn or Ni, the gap in r²SCAN with a U was mostly too narrow, by up to 1.8 eV.", "r²SCAN+U can choose the wrong magnetic order, or give one to a crystal that really has none."], "caution": "Some of these results are doubtful; see the notes after them.", "values": {"largest_longitudinal_e_C_per_m2": 1.56, "largest_longitudinal_d_pC_per_N": 6.4, "largest_shear_d_pC_per_N": 5.3, "size_of_hydrostatic_d_pC_per_N": 5.6, "largest_longitudinal_g_mV_m_per_N": 34.8, "largest_thickness_coupling_k2_percent": 5.1, "largest_shear_thickness_coupling_k2_percent": 1.3, "largest_clamped_film_e31f_C_per_m2": 0.28, "largest_harvesting_figure_GPa": 0.46, "e_C_per_m2": {"e11": -0.06, "e14": 0.16, "e15": -0.35, "e22": -0.01, "e31": -0.56, "e33": -1.56}, "d_pC_per_N": {"d11": -0.4, "d14": 1.9, "d15": -4.1, "d22": -0.3, "d31": 0.4, "d33": -6.4}, "elastic_constants_GPa": {"C11": 327, "C12": 165, "C13": 119, "C33": 261, "C44": 87.3, "C14": 7.0, "C15": 1.7}}, "structure": {"cell": {"a": 5.196, "c": 13.939}, "sites": [["Ni", "3a", 0, 0, 0], ["Sc", "3a", 0, 0, 0.2104], ["Sc", "3a", 0, 0, 0.7069], ["Ti", "3a", 0, 0, 0.4992], ["O", "9b", 0.0084, 0.371, 0.7697], ["O", "9b", 0.0099, 0.7124, 0.599]], "relaxed_in": "r²SCAN+U (U = 2.4 eV on Ni and 1.4 eV on Ti)", "starting_structure": "a calculated one from the Alexandria database"}, "ground_state": {"method": "r²SCAN+U", "program": "dft", "energy_above_hull_meV_per_atom": 24, "magnetic_order": "antiferromagnetic"}, "notes_on_the_results": {"notes": ["The longitudinal e is largest in size along c, at −1.56 C/m². Of that, 0.00 comes from the electrons with the atoms held, and −1.56 from the atoms' shifts, to which the vibration at 293 cm⁻¹ (63% O and 34% Sc, by kinetic energy) gives −1.94.", "A plate's most nearly longitudinal thickness vibration has a coupling k² of up to 5.1%, with the plate's normal along c. Along it, the static permittivity with the cell held is 19.6, and the stiffness against stretching is 261 GPa. A shear thickness vibration's k² is up to 1.3%, with the normal along (x, y, z) = (0.57, 0.57, 0.59). Its motion is along (x, y, z) = (−0.34, −0.43, 0.84), with an e of 0.44 C/m² in size and a stiffness at zero field of 85.1 GPa. The static permittivity along that normal is 19.2.", "In a film that its substrate holds in the plane, the transverse coefficient e₃₁,f, which is the charge on its faces for a stretch in the plane, is up to 0.28 C/m² in size, with the film's normal along (x, y, z) = (0.53, 0.74, 0.41). With that normal, e₃₁,f is −0.28 C/m² for a stretch along (x, y, z) = (0.30, −0.62, 0.73), against +0.02 for one across that. Of the −0.28, −0.10 comes from the electrons with the atoms held, and −0.18 from the atoms' shifts, to which the vibration at 293 cm⁻¹ (63% O and 34% Sc, by kinetic energy) gives −0.42. The harvesting figure e₃₁,f²/ε is up to 0.46 GPa, with the normal along (x, y, z) = (0.54, 0.74, 0.40), where the film's relative permittivity is 19.3.", "In size, the largest longitudinal d is 6.4 pC/N, along c. The largest voltage coefficient g of a plate with electrodes on its faces, which is d over the free crystal's permittivity, both along its normal, is 34.8 mV m/N, along c. The largest shear coefficient of any cut is 5.3 pC/N in size, with the field along (x, y, z) = (0.55, 0.55, 0.64), and the shear in a plane that contains the field. The hydrostatic coefficient, which is the polarisation that an equal pressure on all sides gives, is 5.6 pC/N in size. For a field along the polar axis, in whichever sense gives the larger result, the least of the three principal strain coefficients is −0.4 pC/N. That is no further from zero than its error of 0.8 pC/N, so its sign isn't settled.", "For comparison, the crystal was relaxed again and calculated wholly in PBEsol, with a U of 6.2 eV on Ni. Its volume there is 1.1% smaller. Its gap on the k-mesh is then 3.23 eV. That gives a largest longitudinal e of 1.63 C/m² and d of 6.8 pC/N. That relaxation, and any run in PBEsol with phonons or Berry phases, count in this record's times, but not in its values."]}, "run_times": {"this_property": ["r²SCAN+U finite-difference Γ-point phonons with their ground state (20 atoms, 49 k-points, spin-polarised): 5.7 min on 16 vCPUs (Intel Xeon).", "r²SCAN+U single point with Berry-phase polarisation, 26 runs (20 atoms, 5×5×5 k-mesh, spin-polarised): 13 to 70 s each on 16 vCPUs, summing to 16 min.", "HSE06 single point (20 atoms, 16 k-points, spin-polarised): 12 s on 16 vCPUs (AMD EPYC).", "HSE06 DFPT permittivity and Born charges with their ground state (20 atoms, 16 k-points, further k-points of its own for the field's response, spin-polarised): 4.7 min on 16 vCPUs (Intel Xeon).", "PBEsol+U single point (20 atoms, 49 k-points, spin-polarised): 12 s on 4 vCPUs (Intel Xeon).", "PBEsol+U single point (20 atoms, 196 k-points, spin-polarised): 19 s on 16 vCPUs (Intel Xeon).", "PBEsol+U relaxation (20 atoms, 49 k-points, spin-polarised, 7 steps): 10 s on 16 vCPUs (Intel Xeon).", "PBEsol+U single point with band energies, 3 runs (20 atoms, 196 k-points, spin-polarised): from 27 s (bands at 47 k-points) to 33 s (bands at 45 k-points) on 16 vCPUs (Intel Xeon), summing to 92 s.", "PBEsol+U DFPT Γ-point phonons, permittivity and Born charges with their ground state (20 atoms, 49 k-points, further k-points of its own for the field's response, spin-polarised): 1.7 min on 16 vCPUs (Intel Xeon).", "PBEsol+U single point with Berry-phase polarisation (20 atoms, 5×5×5 k-mesh, spin-polarised): 53 s on 4 vCPUs (Intel Xeon).", "PBEsol+U single point with Berry-phase polarisation, 4 runs (20 atoms, 5×5×5 k-mesh, spin-polarised): 15 to 32 s each on 16 vCPUs, summing to 1.7 min.", "Together these used 8.6 vCPU-hours."]}}